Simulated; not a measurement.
{"formula": "Zr4MnRh3", "space_group": "P4/mmm", "property": "magnetic ground state among collinear orders", "method": {"name": "r²SCAN", "program": "dft", "known_error": "On metals of V to Ni other than oxides and halides in our tests, it told rightly whether a magnet has a net moment or is an antiferromagnet in 82 of 96, made strong magnets' net moments 14% too large on average, and gave moments to 13 of 22 that have no magnetic order. Its competing phases and elements may have used any of our builds. Put on one zero, their energies agreed within 0.13 meV per atom in nine of ten, but about one magnetic run in fifty ended in another state."}, "notes": ["The moments are spins alone, and a site's is that within a sphere whose radius is about 0.4 of its atom's shortest bond.", "A label such as Zr1 counts that element's sites, in the structure's order.", "Plain r²SCAN's moments in the antiferromagnetic metals that we tested were about right where the measured ones are large, but 1 to 2 μB too high where those are about 2 μB or less. Plain r²SCAN also gives moments, small or large, to many metals that have no magnetic order."], "caution": "Some of these results are doubtful; see the notes after them.", "values": {"magnetic_order": "antiferromagnetic", "kind_of_order_is_decided_in_this_method": false, "net_moment_μB_per_formula_unit": 0.0, "site_moments_μB": {"Zr1": [0.39, -0.39], "Mn": [3.51, -3.51], "Rh2": [0.07, -0.07]}, "list_of_orders": [{"order": "the ground state's order (spins opposed in none of the Mn–Mn pairs at 3.29 Å and all at 13.26 Å)", "energy_meV_per_magnetic_atom": -4.4}, {"order": "parallel spins", "energy_meV_per_magnetic_atom": 0}, {"order": "spins opposed in half of the Mn–Mn pairs at 3.29 Å and all at 13.26 Å", "energy_meV_per_magnetic_atom": 253}, {"order": "spins opposed in all of the Mn–Mn pairs at 3.29 Å and none at 13.26 Å", "energy_meV_per_magnetic_atom": 425}]}, "structure": {"cell": {"a": 3.285, "c": 13.263}, "sites": [["Zr", "2g", 0, 0, 0.1304], ["Zr", "2g", 0, 0, 0.377], ["Mn", "1c", 0.5, 0.5, 0], ["Rh", "1d", 0.5, 0.5, 0.5], ["Rh", "2h", 0.5, 0.5, 0.259]], "relaxed_in": "r²SCAN", "starting_structure": "a calculated one from the Alexandria database"}, "ground_state": {"method": "r²SCAN", "program": "dft", "energy_above_hull_meV_per_atom": 64}, "notes_on_the_results": {"notes": ["By their coarse meshes of k-points, the list's energies can be several meV off.", "The magnetic order is undecided, since the lowest states are too close to rank with confidence. One of them has a net moment of 2.5 μB per formula unit, and the values are for another. Spins are parallel out to 13.14 Å, and opposed in all of the Mn–Mn pairs at 13.26 Å and in none at 13.55 Å. The spins form alternating (001) layers, 13.3 Å apart.", "This is the lowest state found from 17 collinear starts. The list's distances and energies, per Mn, are from rougher runs with fewer k-points, on one structure close to the final one. With the two compared states relaxed and with the full k-points, this state lies 3.0 meV per Mn below parallel spins."]}}